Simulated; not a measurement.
{"formula": "Li3Ce2ZrSe6", "space_group": "C2/m", "property": "Bader charges", "method": {"name": "r²SCAN, with Bader's analysis of the density", "program": "our DFT code", "known_error": "In our tests on over 100 crystals, our DFT code's and VASP's mean charges of an element differed by 0.01 e in the median, and by about 0.3 e at most, in perchlorates, where our DFT code's match a calculation with all the electrons."}, "notes": ["A Bader charge is not an oxidation state: in a salt it's usually smaller, and in an alloy it also counts how the atoms share the space.", "Our own script averages the atoms' charges, and gives any maximum of the density on a bond between two like atoms of a non-metal or metalloid to those atoms.", "The remaining notes are on the crystal's structure and ground state.", "r²SCAN leaves the 4f electron of trivalent Ce at the Fermi level, which can make an insulator a metal. A partly filled 4f shell has several states in r²SCAN, and a calculation can end in one that is up to 0.1 eV per atom above the lowest.", "Beside the open 4f shell of trivalent Ce, Eu or Yb, the gap in r²SCAN usually opens at the 4f levels, and was 4 to 8 times too narrow in our tests on five oxides.", "r²SCAN can choose the wrong magnetic order, or give one to a crystal that really has none."], "caution": "The crystal's structure or ground state is in some doubt; see the notes after the results.", "values": {"mean_charges_e": {"Li": 0.91, "Ce": 1.76, "Zr": 1.86, "Se": -1.35}, "mean_basin_volumes_Å3": {"Li": 4.1, "Ce": 21.0, "Zr": 15.1, "Se": 36.2}}, "structure": {"cell": {"a": 7.197, "b": 12.233, "c": 6.909, "beta": 109.32}, "sites": [["Li", "2a", 0, 0, 0], ["Li", "4g", 0, 0.3468, 0], ["Ce", "4h", 0, 0.173, 0.5], ["Zr", "2d", 0, 0.5, 0.5], ["Se", "4i", 0.2694, 0, 0.7453], ["Se", "8j", 0.2452, 0.345, 0.7593]], "relaxed_in": "r²SCAN", "starting_structure": "a calculated one from the Alexandria database"}, "ground_state": {"method": "r²SCAN", "program": "our DFT code", "energy_above_hull_meV_per_atom": 40, "magnetic_order": "antiferromagnetic", "kind_of_order_is_decided_in_this_method": false}, "notes_on_the_results": {"notes": ["The remaining notes are on the crystal's structure and ground state.", "The magnetic order is undecided, since the lowest states are too close to rank with confidence."]}, "run_times": {"this_property": ["Our DFT code, r²SCAN single point with Bader charges (24 atoms, 144 k-points, spin-polarised): 4.6 min on 16 vCPUs (Intel Xeon)."]}}